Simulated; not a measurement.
{"material": "Al3Hf", "structure_type": "D022", "space_group": "I4/mmm (139)", "method": "Plane-wave PAW DFT, on a perfect, fully ordered crystal. r²SCAN, PBEsol and RPBE each relaxed it at 0 K within its space group, and searched its primitive cell for a lower electronic or magnetic state. Each keeps its own lattice. The main method is r²SCAN, whose lattice and moments any further method takes, with no such search. Spin–orbit coupling is left out unless it's named. The linearised Boltzmann equation was solved with harmonic phonons and their couplings from density-functional perturbation theory. It leaves out thermal expansion, anharmonicity, defects, and scattering by other electrons or by spins. A mean resistivity is that of the mean conductivity. A mean free path is the Fermi surface's ρλ over the resistivity, unless it's weighted by the current.", "lab_check": "This method missed its lab check. At room temperature the main method differed from the measured phonon-limited resistivities of 10 compounds by a factor of 1.6 on average (7 too low). Studies of one compound can differ by 70%. It differed from 16 less certain values, most of which include defects' resistance, by a factor of 1.9 on average (15 too low).", "conventional_cell_by_method": {"r²SCAN": {"a_A": 3.922, "c_A": 8.8561}, "PBEsol": {"a_A": 3.9128, "c_A": 8.8338}, "RPBE": {"a_A": 3.9738, "c_A": 8.9656}}, "primitive_cell_in_r²SCAN": {"vectors_A": [[-1.961, 1.961, 4.4281], [1.961, -1.961, 4.4281], [1.961, 1.961, -4.4281]], "fractional_sites": [["Hf", 0.0, 0.0, 0.0], ["Al", 0.5, 0.5, 0.0], ["Al", 0.25, 0.75, 0.5], ["Al", 0.75, 0.25, 0.5]]}, "by_method": {"r²SCAN": {"resistivity_uohm_cm": {"295 K": {"along a": 9.1, "along c": 9.86, "mean": 9.34}, "373 K": {"along a": 12.0, "along c": 13.0, "mean": 12.3}, "673 K": {"along a": 22.6, "along c": 24.6, "mean": 23.3}}, "at_295_K": {"mean_free_path_nm": {"along a": 16.3, "along c": 16.2}, "current_weighted_mean_free_path_nm": {"along a": 17.5, "along c": 16.9}}, "on_the_0_K_Fermi_surface": {"electron_phonon_coupling": 0.213, "transport_coupling": {"along a": 0.226, "along c": 0.209}, "log_mean_phonon_meV": 23.8, "squared_plasma_energy_eV2": {"along a": 26.5, "along c": 22.5}}}, "PBEsol": {"resistivity_uohm_cm": {"295 K": {"along a": 9.52, "along c": 10.2, "mean": 9.73}, "373 K": {"along a": 12.5, "along c": 13.4, "mean": 12.8}, "673 K": {"along a": 23.7, "along c": 25.4, "mean": 24.2}}, "at_295_K": {"mean_free_path_nm": {"along a": 15.6, "along c": 15.6}, "current_weighted_mean_free_path_nm": {"along a": 16.8, "along c": 16.2}}, "on_the_0_K_Fermi_surface": {"electron_phonon_coupling": 0.205, "transport_coupling": {"along a": 0.219, "along c": 0.201}, "log_mean_phonon_meV": 23.2, "squared_plasma_energy_eV2": {"along a": 24.6, "along c": 21.1}}}, "RPBE": {"resistivity_uohm_cm": {"295 K": {"along a": 10.3, "along c": 11.1, "mean": 10.5}, "373 K": {"along a": 13.5, "along c": 14.6, "mean": 13.8}, "673 K": {"along a": 25.4, "along c": 27.5, "mean": 26.1}}, "at_295_K": {"mean_free_path_nm": {"along a": 14.7, "along c": 14.7}, "current_weighted_mean_free_path_nm": {"along a": 15.8, "along c": 15.3}}, "on_the_0_K_Fermi_surface": {"electron_phonon_coupling": 0.216, "transport_coupling": {"along a": 0.229, "along c": 0.211}, "log_mean_phonon_meV": 22.3, "squared_plasma_energy_eV2": {"along a": 24.0, "along c": 20.5}}}, "r²SCAN with spin–orbit coupling": {"resistivity_uohm_cm": {"295 K": {"along a": 9.21, "along c": 10.0, "mean": 9.46}, "373 K": {"along a": 12.1, "along c": 13.2, "mean": 12.5}, "673 K": {"along a": 23.0, "along c": 25.0, "mean": 23.6}}, "at_295_K": {"mean_free_path_nm": {"along a": 16.3, "along c": 16.1}, "current_weighted_mean_free_path_nm": {"along a": 17.5, "along c": 16.7}}, "on_the_0_K_Fermi_surface": {"electron_phonon_coupling": 0.213, "transport_coupling": {"along a": 0.226, "along c": 0.209}, "log_mean_phonon_meV": 23.7, "squared_plasma_energy_eV2": {"along a": 26.1, "along c": 22.2}}}}, "mean_resistivity_at_295_K": {"range_across_methods_as_percent_of_their_mean": 12.0, "over_copper's_in_the_same_functional": {"r²SCAN": 5.63, "PBEsol": 6.0, "RPBE": 5.65, "r²SCAN with spin–orbit coupling": 5.71}}, "convergence_in_r²SCAN_at_295_K": {"meshes": {"electrons": [20, 20, 20], "phonons": [4, 4, 4], "scattering": [16, 16, 16]}, "compared_with": "only a scattering mesh of half the divisions", "largest_change_of_the_resistivity_along_an_axis_percent": -0.2}, "run_times": ["r²SCAN relaxation of the crystal, with a search for lower electronic states, in the DFT code (4 atoms): 205 s on 16 vCPUs (AMD EPYC).", "PBEsol relaxation of the crystal, with a search for lower electronic states, in the DFT code (4 atoms): 96 s on 32 vCPUs (AMD EPYC).", "RPBE relaxation of the crystal, with a search for lower electronic states, in the DFT code (4 atoms): 106 s on 32 vCPUs (AMD EPYC).", "r²SCAN phonons and phonon-limited resistivity, in the DFT code, 2 runs (4 atoms): 945 to 999 s each on 32 vCPUs (AMD EPYC, Intel Xeon).", "PBEsol phonons and phonon-limited resistivity, in the DFT code, 2 runs (4 atoms): 346 to 544 s each on 32 vCPUs (AMD EPYC).", "RPBE phonons and phonon-limited resistivity, in the DFT code, 2 runs (4 atoms): 632 to 820 s each on 32 vCPUs (AMD EPYC, Intel Xeon).", "r²SCAN with spin–orbit coupling phonons and phonon-limited resistivity, in the DFT code, 2 runs (4 atoms): 3,631 to 5,110 s each on 32 vCPUs (AMD EPYC)."]}